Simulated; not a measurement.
{"formula": "Pd13Bi3", "space_group": "Amm2", "property": "Bader charges", "method": {"name": "r²SCAN, with Bader's analysis of the density", "program": "our DFT code", "known_error": "In our tests on over 100 crystals, our DFT code's and VASP's mean charges of an element differed by 0.01 e in the median, and by about 0.3 e at most, in perchlorates, where our DFT code's match a calculation with all the electrons."}, "notes": ["Sites are numbered by element in the order of the structure's list, and are given only where an element's atoms differ by 0.05 e or more.", "A Bader charge is not an oxidation state: in a salt it's usually smaller, and in an alloy it also counts how the atoms share the space.", "Our own script averages the atoms' charges, and gives any maximum of the density on a bond between two like atoms of a non-metal or metalloid to those atoms.", "Electrons between the atoms, as in an electride, count as an atom's unless the density has a maximum there.", "The values leave out spin–orbit coupling."], "values": {"mean_charges_e": {"Pd": -0.16, "Bi": 0.68}, "charges_of_unlike_sites_e": {"Pd1": -0.13, "Pd2": -0.18, "Pd3": -0.14, "Pd4": -0.14, "Pd5": -0.13, "Pd6": -0.2, "Pd7": -0.16, "Bi1": 0.65, "Bi2": 0.7}, "mean_basin_volumes_Å3": {"Pd": 16.3, "Bi": 18.5}}, "structure": {"cell": {"a": 8.285, "b": 7.891, "c": 8.188}, "sites": [["Pd", "2a", 0, 0, 0], ["Pd", "2a", 0, 0, 0.49], ["Pd", "2b", 0.5, 0, 0.4937], ["Pd", "4c", 0.2452, 0, 0.2604], ["Pd", "4d", 0, 0.2409, 0.2474], ["Pd", "4e", 0.5, 0.2274, 0.7674], ["Pd", "8f", 0.2472, 0.2437, 0.9995], ["Bi", "2b", 0.5, 0, 0.0566], ["Bi", "4c", 0.2319, 0, 0.731]], "relaxed_in": "r²SCAN", "starting_structure": "a calculated one from the Alexandria database"}, "ground_state": {"method": "r²SCAN", "program": "our DFT code", "energy_above_hull_meV_per_atom": 25, "magnetic_order": "none"}, "run_times": {"this_property": ["Our DFT code, r²SCAN single point with Bader charges (16 atoms, 360 k-points): 42 s on 16 vCPUs (AMD EPYC)."]}}